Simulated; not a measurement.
{"formula": "Ba2MgZn4Si3", "space_group": "P-4m2", "property": "relaxed structure and formation energy", "method": {"name": "r²SCAN", "program": "dft", "known_error": "On alloys and other crystals with few anions or none in our tests, it missed measured formation enthalpies by 0.05 eV per atom and volumes by 1.5% on average. Its competing phases and elements may have used any of our builds. Put on one zero, their energies agreed within 0.13 meV per atom in nine of ten, but about one magnetic run in fifty ended in another state."}, "notes": ["A learned potential took the relaxation's first steps, and DFT finished it. No distortion of lower symmetry was looked for, except any that an order of spins or orbitals brings, so the crystal may be unstable against one.", "The hull is built from a list of measured and predicted phases of these elements, in the same method. Most of those were relaxed by a learned potential and then loosely by DFT, which in a few left the potential's cell as it was.", "The states at the Fermi level are averaged over about 0.1 eV.", "A label such as Zn1 counts that element's sites, in the structure's order.", "Our list of phases has no other structure of this formula, so none was compared."], "values": {"formation_energy_eV_per_atom": -0.297, "energy_above_hull_meV_per_atom": 72, "cohesive_energy_eV_per_atom": 2.86, "band_gap_eV": 0.0, "states_at_fermi_level_per_eV_per_atom": 0.26, "unenhanced_sommerfeld_coefficient_mJ_per_K2_per_mol_of_atoms": 0.61, "density_g_per_cm3": 5.01, "volume_Å3_per_atom": 21.36, "magnetic_order": "none", "dimensions_of_bonding": 3, "is_polar": false, "nearest_neighbours_Å": {"Zn–Si": 2.56, "Mg–Zn": 2.7, "Ba–Si": 3.35}, "neighbours": {"Ba": "6 Si (4 at 3.35 and 2 at 3.65 Å), 8 Zn (4 at 3.39 and 4 at 3.41 Å) and 2 Mg at 3.65 Å [1 more Si at 3.94 Å]", "Mg": "4 Zn at 2.70 Å, 4 Si at 3.12 Å and 4 Ba at 3.65 Å [distorted cuboctahedron]", "Zn1 and Zn2": "4 Si at 2.60 Å, 4 Zn at 3.12 Å and 4 Ba at 3.39 Å", "Zn3": "3 Si (1 at 2.56 and 2 at 2.70 Å), 2 Mg at 2.70 Å and 4 Ba at 3.41 Å", "Si1": "4 Zn at 2.70 Å, 4 Mg at 3.12 Å and 4 Ba at 3.65 Å [distorted cuboctahedron]", "Si2": "5 Zn (1 at 2.56 and 4 at 2.60 Å) and 4 Ba at 3.35 Å [1 more Ba at 3.94 Å]"}, "lowest_mixture_of_other_formulas": [{"formula": "Ba2ZnSi3", "space_group": "Fmmm", "share_of_atoms": 0.45, "formation_energy_eV_per_atom": -0.501, "structure_is_from": "Alexandria"}, {"formula": "BaZn13", "space_group": "Fm-3c", "share_of_atoms": 0.35, "formation_energy_eV_per_atom": -0.216, "structure_is_from": "the Materials Project"}, {"formula": "BaMg4Si3", "space_group": "P4/mmm", "share_of_atoms": 0.2, "formation_energy_eV_per_atom": -0.339, "structure_is_from": "the Materials Project"}], "energy_above_that_mixture_meV_per_atom": 72}, "structure": {"cell": {"a": 4.417, "c": 10.948}, "sites": [["Ba", "2g", 0, 0.5, 0.2654], ["Mg", "1a", 0, 0, 0], ["Zn", "1c", 0.5, 0.5, 0.5], ["Zn", "1d", 0, 0, 0.5], ["Zn", "2g", 0, 0.5, 0.8588], ["Si", "1b", 0.5, 0.5, 0], ["Si", "2g", 0, 0.5, 0.625]], "relaxed_in": "r²SCAN", "before_relaxation": {"source": "a calculated one from the Alexandria database", "space_group": "P-4m2", "cell": {"a": 4.445, "c": 11.038}, "sites": [["Ba", "2g", 0, 0.5, 0.2642], ["Mg", "1a", 0, 0, 0], ["Zn", "1c", 0.5, 0.5, 0.5], ["Zn", "1d", 0, 0, 0.5], ["Zn", "2g", 0, 0.5, 0.859], ["Si", "1b", 0.5, 0.5, 0], ["Si", "2g", 0, 0.5, 0.6249]]}}, "notes_on_the_results": {"notes": ["The formation energy is relative to bcc Ba, hcp Mg, hcp Zn and diamond Si.", "No lower state came from starting with parallel spins.", "Its electrons could fill whole bands, but these overlap the next by at least 1.07 eV."]}, "run_times": {"relaxation_and_ground_state": ["The learned potential PET-MAD, first guess at the structure, which DFT may not use (10 atoms): 18 s on 4 vCPUs (Intel Xeon).", "r²SCAN single point, 5 runs (10 atoms): from 11 s (144 k-points, light settings) to 17 s (384 k-points) on 4 vCPUs (AMD EPYC), summing to 76 s.", "r²SCAN relaxation (10 atoms, 196 k-points, 6 steps): 9 s on 16 vCPUs (AMD EPYC).", "r²SCAN single point with band energies (10 atoms, 200 k-points, bands at 121 k-points): 11 s on 16 vCPUs (AMD EPYC).", "Together these used 12 vCPU-minutes."]}}